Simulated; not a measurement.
{"formula": "Cs2Li2PuO4", "space_group": "C2/m", "property": "relaxed structure and formation energy", "method": {"name": "r²SCAN", "program": "dft", "known_error": "On compounds of Pa to Cm in our tests, with or without rVV10, it missed over 50 measured formation enthalpies by 0.07 to 0.08 eV per atom and 147 volumes by 2.2% on average. Its competing phases and elements may have used any of our builds."}, "notes": ["A learned potential took the relaxation's first steps, and DFT finished it. No distortion of lower symmetry was looked for, except any that an order of spins or orbitals brings, so the crystal may be unstable against one.", "The values with spin–orbit coupling rest on a further run, with no atom moved and the spins started along c. All the others leave it out. With Pa to Cm we haven't tested the coupling's effect on the formation energy against measurement, and it can differ much between functionals and between programs.", "In our tests the cohesive energies of Th to Cm missed by up to 1 eV per atom.", "The density takes Pu's mass number as 244.", "A label such as O1 counts that element's sites, in the structure's order.", "The formation energy is relative to bcc Cs, bcc Li, distorted δ-Pu (not its usual form, antiferromagnetic in r²SCAN, unlike the real metal) and O₂ molecules.", "Our list of phases has no other structure of this formula, so none was compared.", "A partly filled 5f shell has several states in r²SCAN, and a calculation can end in one that is up to 0.1 eV per atom above the lowest, with another gap and another ranking of the magnetic orders.", "The moments on plutonium are the spins alone, without the orbital moment, which opposes the spin and is usually as large or larger. The real moments on plutonium, and their order, may be quite different, or they may vanish.", "Plutonium has no stable isotope, so this crystal is radioactive.", "Its gap is called direct or indirect in the zone of the magnetic cell, which is 4 times as large as the crystal's primitive cell and folds its bands. r²SCAN puts the filled 5f levels of plutonium too high and the empty ones too low, so the real gap may be much wider than r²SCAN's, as it was by 1.5 to 2 eV in our tests of three dioxides.", "With spin–orbit coupling a gap in r²SCAN is usually too narrow, so it needn't be nearer the real one than the gap without.", "r²SCAN can choose the wrong magnetic order, or give one to a crystal that really has none."], "values": {"formation_energy_eV_per_atom": -2.306, "energy_above_hull_meV_per_atom": 0, "cohesive_energy_eV_per_atom": 4.43, "band_gap_eV": 1.51, "gap_is_direct": true, "least_direct_gap_eV": 1.51, "density_g_per_cm3": 6.57, "volume_Å3_per_atom": 16.5, "magnetic_order": "antiferromagnetic", "kind_of_order_is_decided_in_this_method": true, "net_moment_μB_per_formula_unit": 0.0, "formation_energy_with_spin_orbit_eV_per_atom": -2.32, "band_gap_with_spin_orbit_eV": 1.21, "dimensions_of_bonding": 3, "is_polar": false, "nearest_neighbours_Å": {"Li–O": 1.99, "Pu–O": 2.21, "Cs–O": 3.07}, "neighbours": {"Cs": "8 O at 3.07 to 3.52 Å, 3 Li (1 at 3.09 and 2 at 3.21 Å) and 1 Cs at 3.48 Å", "Li": "4 O (2 at 1.99, 1 at 2.00 and 1 at 2.01 Å) [LiO₄, with angles of 98, 104, 128 and 129°]", "Pu": "6 O (2 at 2.21 and 4 at 2.30 Å) [PuO₆ octahedron, angles 78 to 102°]", "O1": "3 Li (2 at 1.99 and 1 at 2.01 Å), 1 Pu at 2.21 Å and 4 Cs (2 at 3.07, 1 at 3.47 and 1 at 3.52 Å)", "O2": "1 Li at 2.00 Å, 2 Pu at 2.30 Å and 4 Cs (2 at 3.15 and 2 at 3.31 Å)"}, "shortest_distances_of_other_pairs_Å": {"Li–Li": 2.47, "Li–Pu": 2.95, "Pu–Pu": 3.59, "Cs–Pu": 3.81}, "lowest_mixture_of_other_formulas": [{"formula": "Cs2PuO3", "space_group": "Cmc2_1", "share_of_atoms": 0.667, "formation_energy_eV_per_atom": -2.435, "structure_is_by_analogy": true}, {"formula": "Li2O", "space_group": "Fm-3m", "share_of_atoms": 0.333, "formation_energy_eV_per_atom": -1.982, "structure_is_from": "the Materials Project"}], "energy_above_that_mixture_meV_per_atom": -22}, "structure": {"cell": {"a": 12.713, "b": 3.586, "c": 6.922, "beta": 109.74}, "sites": [["Cs", "4i", 0.1452, 0, 0.58], ["Li", "4i", 0.3193, 0, 0.0185], ["Pu", "2a", 0, 0, 0], ["O", "4i", 0.1848, 0, 0.108], ["O", "4i", 0.4807, 0, 0.1946]], "relaxed_in": "r²SCAN", "before_relaxation": {"source": "a calculated one from the Alexandria database", "space_group": "C2/m", "cell": {"a": 12.813, "b": 3.601, "c": 7.01, "beta": 109.73}, "sites": [["Cs", "4i", 0.1453, 0, 0.582], ["Li", "4i", 0.3196, 0, 0.0166], ["Pu", "2a", 0, 0, 0], ["O", "4i", 0.1843, 0, 0.1097], ["O", "4i", 0.4816, 0, 0.1921]]}}, "notes_on_the_results": {"notes": ["The hull is built from a list of measured and predicted phases of these elements, in the same method. Most of those were relaxed by a learned potential and then loosely by DFT, which in a few left the potential's cell as it was. Where a further search of such a phase's structure and magnetic order ended lower and lowers the hull, that result counts.", "Through its 4 O, Li shares edges with 2 Li and 2 Pu, and corners with 2 Li (Li–O–Li 129°) and 1 Pu. Through its 6 O, Pu shares edges with 4 Li and 2 Pu, and corners with 2 Li. That count leaves out Cs.", "The relaxed crystal is itself among the listed phases, one from Alexandria."]}, "run_times": {"relaxation_and_ground_state": ["The learned potential PET-OMat, first guess at the structure, which DFT may not use (9 atoms): 8 s on 4 vCPUs (AMD EPYC).", "r²SCAN single point, 10 runs (spin-polarised): from 20 s (9 atoms, 80 k-points, light settings) to 53 s (18 atoms, 40 k-points, light settings) on 4 vCPUs (Intel Xeon), summing to 6.1 min.", "r²SCAN single point, 9 runs (spin-polarised): from 5 s (18 atoms, 40 k-points, light settings) to 2.0 min (36 atoms, 48 k-points, light settings) on 16 vCPUs, summing to 4.5 min.", "r²SCAN relaxation, 3 runs (spin-polarised): from 72 s (9 atoms, 80 k-points, 8 steps) to 6.0 min (36 atoms, 96 k-points, 5 steps) on 16 vCPUs (Intel Xeon), summing to 11 min.", "r²SCAN single point with band energies, 4 runs (36 atoms, spin-polarised): from 20 s (12 k-points, bands at 12 k-points) to 3.0 min (96 k-points, bands at 73 k-points) on 16 vCPUs, summing to 7.4 min.", "r²SCAN+SOC single point with band energies, 2 runs (36 atoms, 12 k-points): 3.0 min (bands at 12 k-points) and 41 min (with a search for the band edges over many further k-points) on 16 vCPUs (AMD EPYC).", "Together these used 18 vCPU-hours."]}}